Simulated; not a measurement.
{"formula": "Ti2InAl", "space_group": "P4/mmm", "property": "magnetic moments under pressure", "method": {"name": "r²SCAN, from cells of slightly less and more volume with the shape and atoms relaxed, at 0 K", "program": "dft", "known_error": "In our tests of r²SCAN on three strongly magnetic metals, the net moment's fall with pressure was within 12% of the measured one in two of them, but three times too small in YFe₂, and in 29 crystals whose d ln m/d ln V was 1 or more, another meta-GGA found no magnetic order in half, and typically differed by a factor of two in the rest."}, "caution": "The crystal's structure or ground state is in some doubt; see the notes after the results.", "values": {"log_moment_slope_with_log_volume": 11.4, "hydrostatic_bulk_modulus_GPa": 107}, "structure": {"cell": {"a": 2.895, "c": 8.34}, "sites": [["Ti", "2g", 0, 0, 0.2694], ["In", "1c", 0.5, 0.5, 0], ["Al", "1d", 0.5, 0.5, 0.5]], "relaxed_in": "r²SCAN", "starting_structure": "a calculated one from the Open Quantum Materials Database"}, "ground_state": {"method": "r²SCAN", "program": "dft", "energy_above_hull_meV_per_atom": 0, "magnetic_order": "antiferromagnetic", "kind_of_order_is_decided_in_this_method": false}, "notes_on_the_results": {"notes": ["With 2% less and more volume (steps of 0.02 in ln V), and the shape and atoms relaxed, in the same magnetic order, the pressure changes by +2.24 and −2.03 GPa, which is a bulk modulus of 107 GPa. Each 1% of volume changes a by 0.32% and c by 0.37%.", "The integral of the spin density's size, which is 0.22 μB per atom, changes by −22.53% when squeezed and by +23.02% when stretched, so d ln m/d ln V is 11.39.", "The remaining notes are on the crystal's structure and ground state.", "The magnetic order is undecided, since the lowest states are too close to rank with confidence. Only some starts reach its moments, and DFT often gives such a metal moments that the real one lacks, so this one's may not be real."]}, "run_times": {"this_property": ["r²SCAN relaxation in a fixed cell, 5 runs (8 atoms, 576 k-points, spin-polarised): from 11 s (1 step) to 18 s (3 steps) on 16 vCPUs (AMD EPYC), summing to 73 s."]}}